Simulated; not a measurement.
{"formula": "CsNaAgF6", "space_group": "C2", "property": "band gap", "method": {"name": "HSE06, without phonons or spin–orbit coupling", "program": "dft", "known_error": "We have no test on such magnets, and in our tests on 44 magnetic insulators of 3d metals HSE06 missed the measured gap by 0.7 eV on average."}, "notes": ["The least direct gap is taken within one spin.", "HSE06's band edges were sought on its k-mesh, at points where the ground state's bands lie at or near their edges, and where its own levels pointed to a narrower gap. So a place that symmetry doesn't fix is usually taken from those bands, and is only rough.", "Coordinates of k are in the reciprocal axes of the conventional cell.", "The remaining notes are on the crystal's structure and ground state.", "r²SCAN can choose the wrong magnetic order, or give one to a crystal that really has none."], "caution": "The crystal's structure or ground state is in some doubt; see the notes after the results.", "structure": {"cell": {"a": 5.901, "b": 9.648, "c": 6.382, "beta": 91.42}, "sites": [["Cs", "2a", 0, 0, 0], ["Na", "2b", 0, 0.6747, 0.5], ["Ag", "2b", 0, 0.3303, 0.5], ["F", "4c", 0.1387, 0.4751, 0.6662], ["F", "4c", 0.1563, 0.1918, 0.6668], ["F", "4c", 0.2212, 0.8169, 0.6976]], "relaxed_in": "r²SCAN", "starting_structure": "a calculated one from the Alexandria database"}, "values": {"band_gap_eV": 2.23, "gap_type": "indirect, but nearly direct", "valence_top_at": "near k = (0.17, 0, 0.1)", "conduction_bottom_at": "zone-boundary point k = (0, 1, 0.5)", "least_direct_gap_eV": 2.24, "least_direct_gap_at": "zone-boundary point k = (0, 1, 0.5)", "sizes_of_the_largest_moments_within_atomic_spheres_μB": {"Ag": 0.38, "F": 0.24}}, "ground_state": {"method": "r²SCAN", "program": "dft", "energy_above_hull_meV_per_atom": 31, "band_gap_eV": 0.73, "magnetic_order": "ferromagnetic", "kind_of_order_is_decided_in_this_method": false}, "notes_on_the_results": {"notes": ["Both edges belong to the majority spin.", "The remaining notes are on the crystal's structure and ground state.", "The magnetic order is undecided, since the lowest states are too close to rank with confidence.", "The gap depends on the order: in r²SCAN and on the same k-points, another state, with opposed spins and no net moment, has a gap that is 0.06 eV wider."]}, "run_times": {"this_property": ["HSE06 single point with band energies (9 atoms, 45 k-points, bands at 8 k-points, spin-polarised): 62 s on 16 vCPUs (Intel Xeon)."]}}